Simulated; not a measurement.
{"formula": "Ba8Pt2Au3", "space_group": "C2/m", "property": "electric field gradients and quadrupole couplings", "method": {"name": "r²SCAN", "program": "dft", "known_error": "These runs use's own PAW data, which differ from the ground state's."}, "notes": ["The gradients are for atoms at rest. Vzz is the tensor's principal value of largest size. A coupling is the size of eQVzz/h, for the isotope's tabulated quadrupole moment Q (Stone, IAEA, INDC(NDS)-0833, 2021). A site's number counts its element's sites in the structure's order.", "Spin–orbit coupling is left out, which can move the gradients at and beside Pt and Au. In our tests it moved some heavy elements' by next to nothing, and Bi's in Bi₂Se₃ by over half.", "We haven't compared a gradient at Pt with measurement, so the known error doesn't cover it."], "caution": "Some of these results are doubtful; see the notes after them.", "structure": {"cell": {"a": 16.163, "b": 9.312, "c": 8.038, "beta": 109.33}, "sites": [["Ba", "4i", 0.1247, 0, 0.7406], ["Ba", "4i", 0.3718, 0, 0.2812], ["Ba", "8j", 0.1331, 0.2411, 0.2704], ["Pt", "4i", 0.2516, 0, 0.5112], ["Au", "2a", 0, 0, 0], ["Au", "4h", 0, 0.2486, 0.5]], "relaxed_in": "r²SCAN", "starting_structure": "a calculated one from the Alexandria database"}, "values": {"sites": {"Ba1": {"Vzz_1e21_V_per_m2": -5.02, "asymmetry": 0.33, "isotope": "137Ba", "quadrupole_coupling_size_MHz": 28.6, "highest_NQR_line_MHz": 14.6}, "Ba2": {"Vzz_1e21_V_per_m2": 1.26, "asymmetry": 0.78, "isotope": "137Ba", "quadrupole_coupling_size_MHz": 7.22, "highest_NQR_line_MHz": 3.95}, "Ba3": {"Vzz_1e21_V_per_m2": -4.58, "asymmetry": 0.43, "isotope": "137Ba", "quadrupole_coupling_size_MHz": 26.1, "highest_NQR_line_MHz": 13.5}, "Pt": {"Vzz_1e21_V_per_m2": -4.52, "asymmetry": 0.73}, "Au1": {"Vzz_1e21_V_per_m2": 3.03, "asymmetry": 0.63, "Vzz_axis": "along a", "isotope": "197Au", "quadrupole_coupling_size_MHz": 40.1, "highest_NQR_line_MHz": 21.3}, "Au2": {"Vzz_1e21_V_per_m2": 4.91, "asymmetry": 0.23, "Vzz_axis": "at 49° to its shortest bond (to Ba)", "isotope": "197Au", "quadrupole_coupling_size_MHz": 64.9, "highest_NQR_line_MHz": 32.7}}}, "ground_state": {"method": "r²SCAN", "program": "dft", "energy_above_hull_meV_per_atom": 19, "magnetic_order": "none"}, "notes_on_the_results": {"notes": ["At Au1, a coarser mesh of k-points changes the gradient by 16%.", "At Au2, a coarser mesh of k-points changes the gradient by 8%.", "By Löwdin's projections in the DFT code, Au1's d orbitals hold 9.74 electrons, and dxy + dx²−y² − (dxz + dyz)/2 − dz² is +0.01, with z along the axis of Vzz; Au2's d orbitals hold 9.70 electrons, and dxy + dx²−y² − (dxz + dyz)/2 − dz² is +0.01, with z along the axis of Vzz. These counts move charge from anions to cations, so they compare only between sites with like neighbours, and to about 0.03 electron. A positive imbalance makes Vzz more positive, but uneven p orbitals, which aren't counted, often outweigh it.", "The gradient at Pt is what is left of large parts that cancel.", "The gradient at Au1 and Au2 is less sure than the known error says. Those of linear gold(I) were 11 to 38% too small, and those of square-planar gold(III) up to 1.9 mm/s off, most of all where the measured one is near zero.", "At Ba1, Ba2, Ba3 and Pt, a coarser mesh of k-points may change the gradient by up to a quarter, or by 0.04 × 10²¹ V/m² where it is small."]}, "run_times": {"this_property": ["r²SCAN single point with electric field gradients (13 atoms, 384 k-points): 66 s on 16 vCPUs (Intel Xeon).", "r²SCAN single point with electric field gradients on a coarser k-mesh as a check (13 atoms, 162 k-points): 2.6 min on 4 vCPUs (Intel Xeon).", "r²SCAN single point (13 atoms, 162 k-points): 29 s on 16 vCPUs (AMD EPYC).", "Together these used 36 vCPU-minutes."]}}